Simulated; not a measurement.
{"formula": "Nb5Mn4Fe", "space_group": "P4/mmm", "property": "relaxed structure and formation energy", "method": {"name": "r²SCAN", "program": "dft", "known_error": "On magnetic metals in our tests, it missed measured formation enthalpies by 0.08 eV per atom and volumes by 2% on average. Its competing phases and elements may have used any of our builds. Put on one zero, their energies agreed within 0.13 meV per atom in nine of ten, but about one magnetic run in fifty ended in another state."}, "notes": ["A learned potential took the relaxation's first steps, and DFT finished it. No distortion of lower symmetry was looked for, except any that an order of spins or orbitals brings, so the crystal may be unstable against one.", "In our tests the cohesive energies of 22 transition metals missed by 0.4 eV per atom on average, and a compound carries its elements' errors in proportion.", "The states at the Fermi level are averaged over about 0.1 eV.", "A label such as Nb1 counts that element's sites, in the structure's order.", "The formation energy is relative to bcc Nb, antiferromagnetic δ-Mn (lower in r²SCAN than its usual form) and ferromagnetic bcc Fe.", "Our list of phases has no other structure of this formula, so none was compared.", "r²SCAN puts the magnetic metals Cr, Fe and Co too low in energy beside many of their compounds, so one that has been made can seem unstable, most of all where that element is among its competing phases. In our tests, the formation energies of CoSb, Co₂P, Zr₂Co, HfCo₂, FeGe, FeSi and Cr₃Si lay about 0.1 to 0.2 eV per atom above measured ones, but those of Pt's alloys with Cr or Fe (CrPt₃, FePt, FePt₃ and Fe₃Pt) lay about as far below.", "r²SCAN can give a metal moments that are too large, or that the real one lacks, and can choose the wrong order."], "caution": "Some of these results are doubtful; see the notes after them.", "structure": {"cell": {"a": 3.056, "c": 15.28}, "sites": [["Nb", "1a", 0, 0, 0], ["Nb", "2g", 0, 0, 0.1996], ["Nb", "2g", 0, 0, 0.3989], ["Mn", "2h", 0.5, 0.5, 0.0997], ["Mn", "2h", 0.5, 0.5, 0.2995], ["Fe", "1d", 0.5, 0.5, 0.5]], "relaxed_in": "r²SCAN", "before_relaxation": {"source": "a calculated one from the Alexandria database", "space_group": "P4/mmm", "cell": {"a": 3.071, "c": 15.325}, "sites": [["Nb", "1a", 0, 0, 0], ["Nb", "2g", 0, 0, 0.2], ["Nb", "2g", 0, 0, 0.3996], ["Mn", "2h", 0.5, 0.5, 0.1], ["Mn", "2h", 0.5, 0.5, 0.3004], ["Fe", "1d", 0.5, 0.5, 0.5]]}}, "values": {"formation_energy_eV_per_atom": 0.034, "energy_above_hull_meV_per_atom": 78, "cohesive_energy_eV_per_atom": 4.94, "band_gap_eV": 0.0, "states_at_fermi_level_per_eV_per_atom": 0.51, "unenhanced_sommerfeld_coefficient_mJ_per_K2_per_mol_of_atoms": 1.19, "density_g_per_cm3": 8.61, "volume_Å3_per_atom": 14.27, "magnetic_order": "ferromagnetic", "kind_of_order_is_decided_in_this_method": false, "net_moment_μB_per_formula_unit": 1.04, "dimensions_of_bonding": 3, "is_polar": false, "nearest_neighbours_Å": {"Nb–Mn": 2.64, "Nb–Fe": 2.66}, "neighbours": {"Nb1": "8 Mn at 2.64 Å and 6 Nb (2 at 3.05 and 4 at 3.06 Å)", "Nb2": "8 Mn at 2.65 Å and 6 Nb (1 at 3.04, 1 at 3.05 and 4 at 3.06 Å)", "Nb3": "4 Mn at 2.64 Å, 4 Fe at 2.66 Å and 6 Nb (1 at 3.04, 4 at 3.06 and 1 at 3.09 Å)", "Mn1": "8 Nb (4 at 2.64 and 4 at 2.65 Å) and 6 Mn (2 at 3.05 and 4 at 3.06 Å)", "Mn2": "8 Nb (4 at 2.64 and 4 at 2.65 Å), 5 Mn (1 at 3.05 and 4 at 3.06 Å) and 1 Fe at 3.06 Å", "Fe": "8 Nb at 2.66 Å, 4 Fe at 3.06 Å and 2 Mn at 3.06 Å"}, "lowest_mixture_of_other_formulas": [{"formula": "NbMn2", "space_group": "P6_3/mmc", "share_of_atoms": 0.562, "formation_energy_eV_per_atom": -0.055, "structure_is_from": "the Materials Project"}, {"formula": "Nb", "share_of_atoms": 0.287}, {"formula": "NbMnFe4", "space_group": "F-43m", "share_of_atoms": 0.15, "formation_energy_eV_per_atom": -0.086, "structure_is_from": "Alexandria"}], "energy_above_that_mixture_meV_per_atom": 78}, "notes_on_the_results": {"notes": ["The hull is built from a list of measured and predicted phases of these elements, in the same method. Most of those were relaxed by a learned potential and then loosely by DFT, which in a few left the potential's cell as it was. Where a further search of such a phase's structure and magnetic order ended lower and lowers the hull, that result counts.", "The magnetic order is undecided, since the lowest states are too close to rank with confidence."]}, "run_times": {"relaxation_and_ground_state": ["The learned potential PET-OMat, first guess at the structure, which DFT may not use (10 atoms): 7 s on 4 vCPUs (AMD EPYC).", "r²SCAN single point, 13 runs (10 atoms): from 13 s (324 k-points, light settings) to 39 s (324 k-points, spin-polarised, light settings) on 4 vCPUs (AMD EPYC), summing to 5.4 min.", "r²SCAN single point, 14 runs (spin-polarised): from 12 s (20 atoms, 196 k-points, light settings) to 2.9 min (40 atoms, 256 k-points) on 16 vCPUs, summing to 9.4 min.", "r²SCAN relaxation, 3 runs (spin-polarised): from 13 s (10 atoms, 288 k-points, 5 steps) to 1.7 min (40 atoms, 84 k-points, 5 steps) on 16 vCPUs (AMD EPYC), summing to 2.5 min.", "r²SCAN single point (10 atoms, 288 k-points, spin-polarised, light settings): 69 s on 4 vCPUs (AMD EPYC).", "r²SCAN single point (20 atoms, 144 k-points, spin-polarised, light settings): 4.2 min on 16 vCPUs (AMD EPYC).", "r²SCAN single point with band energies (10 atoms, 1,024 k-points, bands at 162 k-points, spin-polarised): 28 s on 16 vCPUs (AMD EPYC).", "Together these used 4.9 vCPU-hours."]}}